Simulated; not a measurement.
{"formula": "Co12P7", "space_group": "P-6", "property": "Bader charges", "method": {"name": "r²SCAN, with Bader's analysis of the density", "program": "our DFT code", "known_error": "In our tests on over 100 crystals, our DFT code's and VASP's mean charges of an element differed by 0.01 e in the median, and by about 0.3 e at most, in perchlorates, where our DFT code's match a calculation with all the electrons."}, "notes": ["Sites are numbered by element in the order of the structure's list, and are given only where an element's atoms differ by 0.05 e or more.", "A Bader charge is not an oxidation state: in a salt it's usually smaller, and in an alloy it also counts how the atoms share the space.", "Our own script averages the atoms' charges, and gives any maximum of the density on a bond between two like atoms of a non-metal or metalloid to those atoms.", "Electrons between the atoms, as in an electride, count as an atom's unless the density has a maximum there.", "The remaining notes are on the crystal's structure and ground state.", "r²SCAN puts the magnetic metals Cr, Fe and Co too low in energy beside many of their compounds, so one that has been made can seem unstable, most of all where that element is among its competing phases.", "r²SCAN can give a metal moments that are too large, or that the real one lacks, and can choose the wrong order."], "structure": {"cell": {"a": 8.349, "c": 3.326}, "sites": [["Co", "3j", 0.0097, 0.265, 0], ["Co", "3j", 0.1332, 0.6314, 0], ["Co", "3k", 0.192, 0.1928, 0.5], ["Co", "3k", 0.5276, 0.1351, 0.5], ["P", "1a", 0, 0, 0], ["P", "3j", 0.4421, 0.2806, 0], ["P", "3k", 0.1579, 0.4477, 0.5]], "relaxed_in": "r²SCAN", "starting_structure": "a calculated one from the Open Quantum Materials Database"}, "values": {"mean_charges_e": {"Co": 0.25, "P": -0.42}, "charges_of_unlike_sites_e": {"Co1": 0.08, "Co2": 0.24, "Co3": 0.41, "Co4": 0.26, "P1": -0.46, "P2": -0.4, "P3": -0.43}, "mean_basin_volumes_Å3": {"Co": 9.5, "P": 12.4}}, "ground_state": {"method": "r²SCAN", "program": "our DFT code", "energy_above_hull_meV_per_atom": 71, "magnetic_order": "antiferromagnetic"}, "run_times": {"this_property": ["Our DFT code, r²SCAN single point with Bader charges (38 atoms, 288 k-points, spin-polarised): 3.1 min on 16 vCPUs (AMD EPYC)."]}}